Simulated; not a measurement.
{"formula": "Cs3Rb2VF9", "space_group": "P-1", "property": "relaxed structure and formation energy", "method": {"name": "r²SCAN+U (U = 1 eV on V)", "program": "dft", "known_error": "On oxides and halides with a U in our tests, it missed measured formation enthalpies by 0.03 eV per atom and volumes by 1% on average. Its competing phases and elements may have used any of our builds. Put on one zero, their energies agreed within 0.13 meV per atom in nine of ten, but about one magnetic run in fifty ended in another state."}, "notes": ["A learned potential took the relaxation's first steps, and DFT finished it. No distortion of lower symmetry was looked for, except any that an order of spins or orbitals brings, so the crystal may be unstable against one.", "The hull is built from a list of measured and predicted phases of these elements, in the same method. Most of those were relaxed by a learned potential and then loosely by DFT, which in a few left the potential's cell as it was.", "The energies of the metals with a U, and of O₂, F₂ and Cl₂, each have a shift that is fitted to measured formation enthalpies.", "In our tests on fluorides of Cr and Co, the method favoured the metal's higher valence by about 0.2 eV per metal atom, which bears on the energy above the hull.", "A label such as Cs1 counts that element's sites, in the structure's order.", "The formation energy is relative to bcc Cs, bcc Rb, V's fitted energy and F₂'s fitted energy.", "Our list of phases has no other structure of this formula, so none was compared.", "In our tests on five chlorides and bromides, the gap in r²SCAN with a U was up to 1.5 eV too narrow. We have tested no fluoride, whose gap may be several eV too narrow.", "r²SCAN+U can choose the wrong magnetic order, or give one to a crystal that really has none.", "A U can give moments to a compound with one d electron that really has none, as it does the metal SrVO₃, and VO₂, whose ions really pair.", "With a U, an order of the d orbitals can distort a crystal far more than it really does."], "caution": "Some of these results are doubtful; see the notes after them.", "values": {"formation_energy_eV_per_atom": -3.032, "energy_above_hull_meV_per_atom": 33, "band_gap_eV": 1.51, "gap_is_direct": true, "least_direct_gap_eV": 1.51, "density_g_per_cm3": 4.02, "volume_Å3_per_atom": 21.79, "magnetic_order": "ferromagnetic", "kind_of_order_is_decided_in_this_method": false, "net_moment_μB_per_formula_unit": 1.0, "dimensions_of_bonding": 3, "is_polar": false, "nearest_neighbours_Å": {"V–F": 1.84, "Rb–F": 2.63, "Cs–F": 2.85}, "neighbours": {"Cs1": "10 F at 3.14 to 3.44 Å [2 more F at 3.88 Å]", "Cs2": "8 F at 2.85 to 3.51 Å [2 more F at 4.04 to 4.15 Å]", "Rb": "6 F at 2.63 to 2.87 Å [RbF₆ octahedron, angles 78 to 104°]", "V": "6 F (4 at 1.84 and 2 at 1.87 Å) [VF₆ octahedron]", "F1, F2 and F3": "2 Rb at 2.63 to 2.66 Å and 4 Cs (2 at 2.85 to 2.86 and 2 at 3.33 to 3.44 Å)", "F4 and F6": "1 V at 1.84 Å, 1 Rb at 2.87 Å and 2 Cs at 3.16 to 3.35 Å", "F5": "1 V at 1.87 Å, 1 Rb at 2.80 Å and 3 Cs (1 at 3.14, 1 at 3.39 and 1 at 3.51 Å)"}, "shortest_distances_of_other_pairs_Å": {"Cs–Rb": 3.86}, "lowest_mixture_of_other_formulas": [{"formula": "Cs3VF7", "space_group": "P4/mbm", "share_of_atoms": 0.733, "formation_energy_eV_per_atom": -3.133, "structure_is_by_analogy": true}, {"formula": "RbF", "space_group": "Fm-3m", "share_of_atoms": 0.267, "formation_energy_eV_per_atom": -2.881, "structure_is_from": "the Materials Project"}], "energy_above_that_mixture_meV_per_atom": 33}, "structure": {"cell": {"a": 6.656, "b": 6.857, "c": 8.182, "alpha": 90.26, "beta": 90.76, "gamma": 118.9}, "sites": [["Cs", "1a", 0, 0, 0], ["Cs", "2i", 0.3437, 0.6788, 0.2542], ["Rb", "2i", 0.3271, 0.6657, 0.7828], ["V", "1b", 0, 0, 0.5], ["F", "1c", 0, 0.5, 0], ["F", "1d", 0.5, 0, 0], ["F", "1e", 0.5, 0.5, 0], ["F", "2i", 0.021, 0.8104, 0.65], ["F", "2i", 0.1186, 0.2292, 0.6568], ["F", "2i", 0.2924, 0.0882, 0.4276]], "relaxed_in": "r²SCAN+U (U = 1 eV on V)", "before_relaxation": {"source": "a calculated one from the Alexandria database", "space_group": "P-3m1", "cell": {"a": 7.011, "c": 8.292}, "sites": [["Cs", "1a", 0, 0, 0], ["Cs", "2d", "1/3", "2/3", 0.2492], ["Rb", "2d", "1/3", "2/3", 0.7884], ["V", "1b", 0, 0, 0.5], ["F", "3e", 0.5, 0, 0], ["F", "6i", 0.1274, 0.8726, 0.6293]]}}, "notes_on_the_results": {"notes": ["The lowest orders that were compared lie within 1 meV per magnetic atom of each other, so in this method the crystal would order only below about 10 K, if at all, unless other pairs of spins couple more strongly.", "The crystal's relaxation moved far from the starting structure.", "The crystal's relaxation began in space group P-3m1 with 15 atoms in the primitive cell, and didn't keep that symmetry.", "The magnetic order is undecided, since the lowest states are too close to rank with confidence.", "Occupations of the d shells' natural orbitals, out of 1 for each spin, with U = 1 eV on V: V, majority 0.98, 0.30, 0.28, 0.19, 0.18 and minority 0.27, 0.26, 0.16 × 2, 0.12.", "The electrons with a U may settle in several states, and this is the lowest that a search found in this cell. The orbitals with a U have less symmetry than the starting structure, and the atoms were free to follow.", "The band gap is direct, at the zone-boundary point k = (0, 0.5, −0.5). Both edges of the gap belong to the majority spin. The conduction bands are as low at Γ, to within 0.01 eV. Here k is in the reciprocal axes of the conventional cell."]}, "run_times": {"relaxation_and_ground_state": ["The learned potential PET-OMat, first guess at the structure, which DFT may not use (15 atoms): 8 s on 4 vCPUs (Intel Xeon).", "r²SCAN+U single point, 13 runs (15 atoms): from 13 s (3×3×3 k-mesh, light settings) to 42 s (36 k-points, spin-polarised) on 4 vCPUs (Intel Xeon), summing to 4.7 min.", "r²SCAN+U single point, 10 runs (spin-polarised): from 11 s (30 atoms, 12 k-points, light settings) to 50 s (30 atoms, 72 k-points) on 16 vCPUs (Intel Xeon), summing to 3.2 min.", "r²SCAN+U search for the lowest filling of the orbitals, 3 runs (15 atoms, spin-polarised, light settings): from 27 s (12 k-points) to 3.6 min (9 k-points) on 4 vCPUs (Intel Xeon), summing to 6.4 min.", "r²SCAN+U relaxation, 2 runs (15 atoms, 36 k-points, spin-polarised, 9 steps): 27 to 29 s each on 16 vCPUs (Intel Xeon).", "r²SCAN+U single point with band energies, 2 runs (15 atoms, 144 k-points, spin-polarised): 50 s (bands at 74 k-points) and 58 s (bands at 131 k-points) on 16 vCPUs (Intel Xeon).", "Together these used 2.3 vCPU-hours."]}}